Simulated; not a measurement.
{"formula": "Cu2AuF6", "space_group": "C2/c", "property": "Mössbauer parameters", "of": {"nucleus": "197Au"}, "method": {"name": "r²SCAN", "program": "dft", "known_error": "Those of linear gold(I) were 11 to 38% too small, and those of square-planar gold(III) up to 1.9 mm/s off, most of all where the measured one is near zero. These runs use the DFT code's usual PAW data, as the ground state did."}, "notes": ["The hyperfine field rests on the calculated magnetic order, leaves out its orbital and dipolar parts, which can be as large, and isn't given as a value. It has hardly been tested at this nucleus, and may be several times off.", "Spin–orbit coupling is left out, which can move the gradients at and beside Au. In our tests it moved some heavy elements' by next to nothing, and Bi's in Bi₂Se₃ by over half.", "The gradients are those of the magnetic state, whose order, uneven filling of the orbitals or slight distortion can give a site a gradient or an asymmetry that the structure's symmetry forbids.", "The line was fitted to shifts from −1.47 to +2.45 mm/s, so one outside that range may be further off.", "The remaining notes are on the crystal's structure and ground state.", "r²SCAN+U can choose the wrong magnetic order, or give one to a crystal that really has none.", "Where Cu is beyond divalent, the gap and the moments can be false: r²SCAN with a U gave both to LaCuO₃, whose films are paramagnetic metals (Wang et al., arXiv:2504.07369, 2025)."], "caution": "The crystal's structure or ground state is in some doubt; see the notes after the results.", "values": {"sites": {"Au": {"isomer_shift_mm_per_s": null, "quadrupole_splitting_mm_per_s": -1.44, "Vzz_1e21_V_per_m2": -13.6, "asymmetry": 0.12, "Vzz_axis": "at 87° to its shortest bond (to F)", "contact_hyperfine_field_T": null}}}, "structure": {"cell": {"a": 8.929, "b": 10.247, "c": 5.832, "beta": 105.73}, "sites": [["Cu", "8f", 0.1347, 0.0861, 0.1183], ["Au", "4e", 0, 0.3995, 0.25], ["F", "8f", 0.0897, 0.0904, 0.5069], ["F", "8f", 0.1566, 0.2655, 0.1725], ["F", "8f", 0.1571, 0.451, 0.7256]], "relaxed_in": "r²SCAN+U (U = 3 eV on Cu)", "starting_structure": "a calculated one from the Alexandria database"}, "ground_state": {"method": "r²SCAN+U", "program": "dft", "energy_above_hull_meV_per_atom": 125, "magnetic_order": "antiferromagnetic"}, "notes_on_the_results": {"notes": ["The parameters are for atoms at rest. Velocities are for the γ ray of 77.3 keV. They are calculated without the U, on the structure and in the magnetic order that r²SCAN+U gave. The splitting has the sign of eQVzz, for the ground level's tabulated quadrupole moment Q of +547 mb (Stone, IAEA, INDC(NDS)-0833, 2021).", "At Au the isomer shift comes out as −5.07 mm/s.", "At Au the calculation gives a contact hyperfine field of size 175.3 T.", "By Löwdin's projections in the DFT code, Au's d orbitals hold 9.21 electrons, and dxy + dx²−y² − (dxz + dyz)/2 − dz² is −0.59, with z along the axis of Vzz. These counts move charge from anions to cations, so they compare only between sites with like neighbours, and to about 0.03 electron. A positive imbalance makes Vzz more positive, but uneven p orbitals, which aren't counted, often outweigh it.", "The isomer shift is against a source in Pt, from the density at the nucleus by a straight line that is fitted to the measured shifts of 12 sites. It misses those by nearly a fifth of their range, so the shift isn't given as a value.", "The remaining notes are on the crystal's structure and ground state.", "The electrons with a U may settle in several states, and this is the lowest that a search found in this cell.", "The crystal has moments on Au, which has no U, and in our tests on such compounds the gap in r²SCAN+U was typically a third of HSE06's."]}, "run_times": {"this_property": ["r²SCAN single point with electric field gradients (18 atoms, 196 k-points, spin-polarised): 64 s on 16 vCPUs (Intel Xeon).", "r²SCAN single point (18 atoms, 40 k-points, spin-polarised): 80 s on 4 vCPUs (AMD EPYC).", "r²SCAN single point, 2 runs (18 atoms, 196 k-points, spin-polarised): 56 to 59 s each on 16 vCPUs (AMD EPYC).", "Together these used 53 vCPU-minutes."]}}